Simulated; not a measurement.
{"formula": "AgMnO3", "space_group": "Im-3", "property": "magnetic ground state among collinear orders", "method": {"name": "r²SCAN+U (U = 1.7 eV on Mn)", "program": "dft", "known_error": "On oxides and halides with a U in our tests, it told rightly whether a magnet has a net moment or is an antiferromagnet in 158 of 184, missed measured ordered moments by 0.3 μB on average, and gave an order to 10 of 11 that really have none. Its competing phases and elements may have used any of our builds. Put on one zero, their energies agreed within 0.13 meV per atom in nine of ten, but about one magnetic run in fifty ended in another state."}, "notes": ["The moments are spins alone, and a site's is that within a sphere whose radius is about 0.4 of its atom's shortest bond.", "A label such as Ag2 counts that element's sites, in the structure's order.", "The polarisation is averaged over about 0.1 eV."], "caution": "Some of these results are doubtful; see the notes after them.", "values": {"magnetic_order": "ferromagnetic", "kind_of_order_is_decided_in_this_method": true, "net_moment_μB_per_formula_unit": 3.5, "magnetisation_T": 0.79, "site_moments_μB": {"Ag2": 0.06, "Mn": 3.15, "O": -0.04}, "spin_polarisation_at_fermi_level_percent": 99, "whole_band_gap_of_the_insulating_spin_eV": 0.31, "list_of_orders": [{"order": "parallel spins", "energy_meV_per_magnetic_atom": 0}, {"order": "spins opposed in 1/3 of the Mn–Mn pairs at 3.73 Å and 2/3 at 5.27 Å", "energy_meV_per_magnetic_atom": 15.8}, {"order": "spins opposed in 1/6 of the Mn–Mn pairs at 3.73 Å and 1/3 at 5.27 Å", "energy_meV_per_magnetic_atom": 22}, {"order": "spins opposed in half of the Mn–Mn pairs at 3.73 Å and half at 5.27 Å", "energy_meV_per_magnetic_atom": 68}, {"order": "spins opposed in all of the Mn–Mn pairs at 3.73 Å and none at 5.27 Å", "energy_meV_per_magnetic_atom": 199}]}, "structure": {"cell": {"a": 7.454}, "sites": [["Ag", "2a", 0, 0, 0], ["Ag", "6b", 0, 0.5, 0.5], ["Mn", "8c", 0.25, 0.25, 0.25], ["O", "24g", 0, 0.1867, 0.3031]], "relaxed_in": "r²SCAN+U (U = 1.7 eV on Mn)", "starting_structure": "a calculated one from the Open Quantum Materials Database"}, "ground_state": {"method": "r²SCAN+U", "program": "dft", "energy_above_hull_meV_per_atom": 66}, "notes_on_the_results": {"notes": ["By their coarse meshes of k-points, the list's energies can be several meV off.", "Another structure of this formula, one from the Materials Project in space group R-3, lies 9 meV per atom below the crystal.", "The pairs that O bridges at over 140° are Mn–O–Mn at 3.73 Å (143°).", "This is the lowest state found from 11 collinear starts. The list's distances and energies, per Mn, are from rougher runs with fewer k-points, on the structure relaxed from parallel spins. With the two compared states relaxed and with the full k-points, the best other state lies 4.5 meV per Mn higher. The list leaves out further states, from +70 up.", "The electrons with a U may settle in several states, and this is the lowest that a search found in this cell.", "It is a half-metal, with its gap in the minority spin.", "The crystal comes out as a metal with its U, which suits insulators: a U favours moments, and an order of charges or orbitals that would open a gap can be missed."]}}